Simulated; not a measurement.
{"formula": "Ag2CdGeTe3Se", "space_group": "Cm", "property": "point defect", "of": {"defect": "F on Te's site", "site": ["Te", "4b", 0.1229, 0.234, 0.7317]}, "method": {"name": "HSE06 supercell at one k-point, with the atoms held where r²SCAN+rVV10 left them after a search in PBEsol, and corrected for its size", "program": "VASP 6.6.1, with our DFT code for the band gap and the permittivities, and pydefect 0.10.1 for the correction", "known_error": "Twenty donors' levels were 0.13 eV from measured ones on average, but the eight deeper than 0.1 eV were 0.3 off and the worst 1.2."}, "notes": ["Only the nearest neighbours are listed, so longer bonds may be left out.", "A shallow level's depth isn't the hybrid's own, since the model takes its mass and permittivity from the study in r²SCAN.", "The remaining notes are on the crystal's structure and ground state.", "The ground state's two gaps alone don't show whether spin–orbit coupling has inverted the bands.", "r²SCAN+rVV10 puts Cu's and Ag's filled d levels too high, so such a compound's gap is typically 0.6 to 1.1 eV too narrow, and can close.", "With spin–orbit coupling a gap in r²SCAN+rVV10 is usually too narrow, unless the bands are inverted, so it needn't be nearer the real one than the gap without."], "caution": "Some of these results are doubtful; see the notes after them.", "structure": {"cell": {"a": 8.714, "b": 8.848, "c": 7.561, "beta": 124.39}, "sites": [["Ag", "4b", 0, 0.2339, 0], ["Cd", "2a", 0.5094, 0, 0.4776], ["Ge", "2a", 0.0196, 0, 0.4802], ["Te", "2a", 0.6554, 0, 0.2217], ["Te", "4b", 0.1229, 0.234, 0.7317], ["Se", "2a", 0.1312, 0, 0.2537]], "relaxed_in": "r²SCAN+rVV10", "starting_structure": "a calculated one from the Open Quantum Materials Database"}, "values": {"host_band_gap_eV": 0.64, "stable_charges": [1, 0], "transition_levels": [{"charges": "+1/0", "above_valence_band_eV": 0.63, "below_conduction_band_eV": 0.01, "kind": "shallow donor"}]}, "ground_state": {"method": "r²SCAN+rVV10", "program": "our DFT code", "energy_above_hull_meV_per_atom": 27, "magnetic_order": "none"}, "notes_on_the_results": {"notes": ["Charges from +1 to −1 were calculated, in a supercell of 48 atoms whose images lie 11.6 Å apart. There, at one mean-value k-point, away from Γ, VASP relaxed twelve defect structures with PBEsol, and then, with r²SCAN+rVV10, the best at each charge that the defect held. A relaxation stops, often at its first step in the second functional, once it is predicted to gain under 4 meV more in the first or 8 meV in the second, and that gain is counted. One that runs out of steps may have up to 50 meV left. The size correction (after Kumagai and Oba) uses a static permittivity of 11.3 to 12.0 by axis, from our DFT code's perturbation theory with r²SCAN. That functional gives this crystal a direct gap of only 0.30 eV, so the permittivity is a rough one, from a coarse k-mesh that avoids the points of high symmetry. Of two sites it is on the one that is lowest at a charge of +1, by 0.04 eV in PBEsol. Its other charges were started only there, and on another site its levels may differ.", "VASP then ran HSE06 on three of the defect's structures and on the perfect cell, with the atoms held. Those are the states that were stable in r²SCAN or might become so, and the hybrid hasn't tested any other charge. The valence-band top is the perfect cell's highest level, moved by r²SCAN's step from its k-point to the true top, and the gap of 0.6 eV is HSE06's by our DFT code. These values leave out spin–orbit coupling, which narrows the ground state's gap by 0.11 eV.", "As the Fermi level rises through the gap, the defect's charge goes from +1 to 0. (+1/0) is shallow: no deeper state of its electron was found, and a hydrogen-like model with a calculated band mass of 0.11 free-electron masses binds it by roughly 0.011 eV. No negative state was found to be stable in the gap (though the crossing (+1/−1) lies only 0.07 eV inside the conduction band).", "Counting from the valence-band top, the study from r²SCAN+rVV10's energies, in the same gap, has (+1/−1) at 0.48 eV.", "At a charge of +1, it has 1 Ge at 1.78 Å, where Te had 1 Ge at 2.60 Å, 2 Ag at 2.73 to 2.78 Å and 1 Cd at 2.84 Å (of which 2 Ag are now 3.93 to 4.01 Å away and 1 Cd is now 3.66 Å away), and lies 1.0 Å off the site, and one Ag atom has moved 0.7 Å away from the defect's site."]}, "run_times": {"this_property": ["Our DFT code, r²SCAN single point, 2 runs (8 atoms): 9 s (36 k-points) and 26 s (180 k-points) on 4 vCPUs (AMD EPYC).", "Our DFT code, r²SCAN single point with band energies (8 atoms, 100 k-points, bands at 147 k-points): 17 s on 16 vCPUs (AMD EPYC).", "Our DFT code, r²SCAN single point with band energies, 3 runs (8 atoms): from 18 s (75 k-points, bands at 4 k-points) to 22 s (100 k-points, bands at 30 k-points) on 4 vCPUs (AMD EPYC), summing to 59 s.", "Our DFT code, HSE06 single point with band energies, 2 runs (8 atoms, 75 k-points): 2.5 min (bands at 3 k-points) and 5.2 min (bands at 5 k-points) on 16 vCPUs (AMD EPYC).", "Our DFT code, HSE06 single point (8 atoms, 75 k-points): 2.1 min on 16 vCPUs (AMD EPYC).", "Our DFT code, r²SCAN DFPT permittivity and Born charges with their ground state (8 atoms, 32 k-points): 3.3 min on 16 vCPUs (AMD EPYC).", "Our DFT code, r²SCAN DFPT Γ-point phonons with their ground state (8 atoms, 32 k-points): 12 min on 16 vCPUs (AMD EPYC).", "pydefect, finite-size charge corrections, 16 runs: 2 to 4 s each on 4 vCPUs (AMD EPYC), summing to 46 s.", "Its runs, timed or not, include those on the perfect crystal, and the semilocal search for the defect's structures."]}}